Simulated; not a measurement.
{"fragment": "AlH2Cl", "formula": "AlH2Cl", "face": "Co(0001)", "about": "Part of a network of reactions for the thermal atomic layer deposition of Co on itself. The slab was cut from the crystal at rev-vdW-DF2's lattice (a = 2.478, c = 4.003 Å), and is 6.0 Å thick, with its lowest 50% of atoms held. It's a magnet in rev-vdW-DF2, with up to 1.7 μB on an atom, and the learned potentials that proposed its structures take no spin. In rev-vdW-DF2's tests of this slab with Cl, CO and an adatom, a finer k-mesh than the energies' moved an energy of adsorption by up to 0.02 eV (1.2%), a wider cell (where the site was the same) by 0.01 eV (0.7%), and more held layers by 0.02 eV (0.9%), where the percentages are of those energies' mean size. r²SCAN+rVV10 makes the clean slab a stronger magnet than rev-vdW-DF2 does (1.80 μB an atom against 1.67), and can stand apart on it: counted from CH₄ and H₂, it puts a C atom 0.67 eV higher, against at most 0.13 on the pure metals without spin.", "method": "Plane-wave PAW DFT. rev-vdW-DF2 made the structures and vibrations, from starts that learned potentials proposed, and r²SCAN+rVV10, optB88-vdW and RPBE are single points on those structures. optB88-vdW is close kin to rev-vdW-DF2, so their agreement shows little, and RPBE has no dispersion, so it binds large fragments too weakly. A star marks what is adsorbed. Each fragment is alone in its cell on a clean face, where a film that grows is crowded and rough. Energies are electronic, with no zero-point energy unless they say so. The slab is Co64, with its lowest 32 atoms held, in a cell of 0.85 nm² by 25 Å, with a dipole correction. Its k-mesh is 2×2 shifted for structures and 3×3 shifted for energies, which are extrapolated from a Gaussian smearing of 0.2 eV. Each energy had a search for lower electronic states. rev-vdW-DF2's also tested for a magnet, and the other methods have spin only where it found one. Free molecules and solids were relaxed in rev-vdW-DF2 too, in cells and meshes of their own, and each method has one cutoff for them and the slab. Atoms count as bonded within 1.22 times the sum of their covalent radii plus 0.1 Å, and hollows of different stacking aren't told apart. Wavenumbers are with the slab held still, so by the reduced mass the stretch of a bond to one of its atoms is too low, by up to about half where that atom is much the lighter.", "search": "The learned potential PET-MAD relaxed 40 starts, which were made by docking it at random sites. Another learned potential relaxed 96 more starts. DFT relaxed 4 of the proposed structures.", "known_errors": ["Against 9 binding energies of H, O and small molecules on Ru, Rh and Ir, derived from measurements, the mean absolute error was 0.33 eV (29% of the mean size) in rev-vdW-DF2, 0.49 (43%) in r²SCAN+rVV10, 0.33 (29%) in optB88-vdW and 0.29 (25%) in RPBE. In rev-vdW-DF2, all of them were too strong. RPBE's error is mostly that of NH₃ and two alkanes, which it binds too weakly or not at all. In rev-vdW-DF2, 7 differences between them of over 0.2 eV (0.61 on average) were 25% off, and 100% had the right sign. So rev-vdW-DF2 missed our pass mark (0.2 eV and 25%, with differences under 50% off and 85% right in sign). Trends between faces are barely tested. No measured case had a halogen, a precursor or a large ligand, or was on Mo or a compound.", "In all 26 whole reactions that were checked against tabulated enthalpies (of metal halides, carbonyls and RuO₄), all four methods put the way from the gaseous precursor to the film too far uphill, by a mean 1.6 to 1.9 eV a molecule (47% to 57% of the mean size). Their spread doesn't show this error, and how it's shared among the steps is unknown.", "A random 75 early fragments were searched again, about three times as hard and from another seed. In rev-vdW-DF2 that found a state over 0.1 eV lower (3% of a mean formation energy) in 6 of them, by at most 0.8 eV. The larger ones among them had had about 50 to 65 starts on PET-MAD, where later ones have 112."], "first_starts_that_became_something_else_on_PET-MAD": {"Al* + Cl* + 2 H*": 17, "AlCl* + 2 H*": 17, "AlH* + Cl* + H*": 6}, "outcome": "No minimum was found in which it stays whole. In rev-vdW-DF2 the lowest of its starts relaxed to AlCl* + 2 H*.", "run_times": ["a search for a fragment's poses with the learned potential PET-MAD (68 atoms): 190 s on 16 vCPUs (Intel Xeon).", "relaxations with a learned potential, and not DFT (68 atoms): 21 s on one shared H100.", "rev-vdW-DF2 relaxation of a slab, 5 runs (64 to 68 atoms): 82 to 794 s each on 16 vCPUs (AMD EPYC, Intel Xeon).", "rev-vdW-DF2 single point on a slab, with a search for lower electronic states, 2 runs (64 atoms): 125 to 431 s each on 16 vCPUs (AMD EPYC, Intel Xeon).", "r²SCAN+rVV10 single point on a slab, with a search for lower electronic states (64 atoms): 301 s on 16 vCPUs (AMD EPYC).", "optB88-vdW single point on a slab, with a search for lower electronic states (64 atoms): 136 s on 16 vCPUs (AMD EPYC).", "RPBE single point on a slab, with a search for lower electronic states (64 atoms): 103 s on 16 vCPUs (AMD EPYC)."]}